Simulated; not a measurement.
{"formula": "FeTa2S5", "space_group": "Cmcm", "property": "relaxed structure and formation energy", "method": {"name": "r²SCAN+rVV10", "program": "dft", "known_error": "On layered crystals in our tests, it missed measured formation enthalpies by 0.08 eV per atom and volumes by 1.9% on average. Its competing phases and elements may have used any of our builds. Put on one zero, their energies agreed within 0.13 meV per atom in nine of ten, but about one magnetic run in fifty ended in another state."}, "notes": ["The values with spin–orbit coupling rest on a further run, with no atom moved and the spins started along c. All the others leave it out.", "The hull is built from a list of measured and predicted phases of these elements, in the same method. Most of those were relaxed by a learned potential and then loosely by DFT, which in a few left the potential's cell as it was.", "In our tests the cohesive energies of 22 transition metals missed by 0.4 eV per atom on average, and a compound carries its elements' errors in proportion.", "A label such as S1 counts that element's sites, in the structure's order.", "The formation energy is relative to ferromagnetic bcc Fe, bcc Ta and orthorhombic S₈.", "Our list of phases has no other structure of this formula, so none was compared.", "r²SCAN+rVV10 can give a metal moments that are too large, or that the real one lacks, and can choose the wrong order."], "caution": "Some of these results are doubtful; see the notes after them.", "structure": {"cell": {"a": 3.374, "b": 12.4, "c": 15.11}, "sites": [["Fe", "4c", 0, 0.1869, 0.25], ["Ta", "8f", 0, 0.281, 0.6055], ["S", "4c", 0, 0.8106, 0.25], ["S", "8f", 0, 0.0802, 0.1328], ["S", "8f", 0, 0.3506, 0.0517]], "relaxed_in": "r²SCAN+rVV10", "before_relaxation": {"source": "a guess, made by putting other elements into another crystal's structure, and relaxing or resizing it with learned potentials", "space_group": "Cmcm", "cell": {"a": 3.384, "b": 12.86, "c": 15.318}, "sites": [["Fe", "4c", 0, 0.1847, 0.25], ["Ta", "8f", 0, 0.2805, 0.6066], ["S", "4c", 0, 0.8053, 0.25], ["S", "8f", 0, 0.0861, 0.1303], ["S", "8f", 0, 0.3454, 0.0515]]}}, "values": {"formation_energy_eV_per_atom": -1.018, "energy_above_hull_meV_per_atom": 60, "cohesive_energy_eV_per_atom": 5.64, "band_gap_eV": 0.0, "states_at_fermi_level_per_eV_per_atom": 0.1, "unenhanced_sommerfeld_coefficient_mJ_per_K2_per_mol_of_atoms": 0.23, "density_g_per_cm3": 6.07, "volume_Å3_per_atom": 19.76, "magnetic_order": "antiferromagnetic", "kind_of_order_is_decided_in_this_method": true, "net_moment_μB_per_formula_unit": 0.0, "formation_energy_with_spin_orbit_eV_per_atom": -1.015, "band_gap_with_spin_orbit_eV": 0.0, "states_at_fermi_level_with_spin_orbit_per_eV_per_atom": 0.11, "dimensions_of_bonding": 2, "is_polar": false, "nearest_neighbours_Å": {"Fe–S": 2.21, "Ta–S": 2.44}, "neighbours": {"Fe": "4 S (2 at 2.21 and 2 at 2.28 Å) and 4 Ta at 2.79 Å [FeS₄ tetrahedron, angles 95 to 114°]", "Ta": "6 S at 2.44 to 2.53 Å and 2 Fe at 2.79 Å [TaS₆ octahedron, angles 85 to 100°]", "S1": "2 Fe at 2.28 Å and 2 Ta at 2.46 Å", "S2": "1 Fe at 2.21 Å and 2 Ta at 2.44 Å", "S3": "3 Ta (2 at 2.48 and 1 at 2.53 Å)"}, "shortest_distances_of_other_pairs_Å": {"Fe–Fe": 3.37, "Ta–Ta": 3.37}, "lowest_mixture_of_other_formulas": [{"formula": "FeTa4S8", "space_group": "P6_3/mmc", "share_of_atoms": 0.812, "formation_energy_eV_per_atom": -1.196, "structure_is_from": "the Materials Project"}, {"formula": "FeS2", "space_group": "Pnnm", "share_of_atoms": 0.188, "formation_energy_eV_per_atom": -0.57, "structure_is_from": "the Materials Project"}], "energy_above_that_mixture_meV_per_atom": 60}, "notes_on_the_results": {"notes": ["DFT reaches this structure both by itself and after a learned potential has taken the relaxation's first steps. No distortion of lower symmetry was looked for, except any that an order of spins or orbitals brings, so the crystal may be unstable against one.", "The states at the Fermi level are averaged over about 0.1 eV. Its bands overlap so little that this average may be what gives it most of them, so they and the Sommerfeld coefficient are only rough.", "Through its 4 S, Fe shares edges with 4 Ta, and corners with 2 Fe (Fe–S–Fe 95°). Through its 6 S, Ta shares edges with 2 Fe and 4 Ta, and a corner with 1 Ta (Ta–S–Ta 125°).", "The strongest bonds, judged by their lengths, form layers, and the shortest contact between those is S–S at 3.53 Å.", "The FeS₂ in the mixture lies 7 meV per atom below its usual form, which is in space group Pa-3 (COD 7700358).", "The relaxed crystal is itself among the listed phases, one built by analogy with a form of Ta₂NiS₅.", "It has no gap, as the valence and conduction bands overlap, by at least 0.03 eV.", "With spin–orbit coupling it has no gap, as the valence and conduction bands overlap by at least 0.02 eV. Without it there is none, as they overlap by at least 0.03 eV. The two overlaps come from different k-points, so a change in them needn't all be the coupling's.", "Its bands, in r²SCAN+rVV10, touch or overlap only slightly, and that functional can close a real gap."]}, "run_times": {"relaxation_and_ground_state": ["The learned potential PET-OMat, first guess at the structure, which DFT may not use (16 atoms): 14 s on 4 vCPUs (Intel Xeon).", "r²SCAN+rVV10 single point, 2 runs (16 atoms, 40 k-points, spin-polarised): 24 to 25 s each on 4 vCPUs (AMD EPYC).", "r²SCAN+rVV10 single point, 14 runs (light settings): from 9 s (16 atoms, 160 k-points) to 84 s (64 atoms, 40 k-points, spin-polarised) on 16 vCPUs (AMD EPYC), summing to 5.9 min.", "r²SCAN+rVV10 relaxation, 7 runs: from 17 s (16 atoms, 54 k-points, spin-polarised, 5 steps) to 62 s (32 atoms, 64 k-points, spin-polarised, 8 steps) on 16 vCPUs (AMD EPYC), summing to 4.3 min.", "r²SCAN+rVV10 single point (16 atoms, 160 k-points, spin-polarised, light settings): 34 s on 16 vCPUs (AMD EPYC).", "r²SCAN+rVV10 single point with band energies, 3 runs (32 atoms, 168 k-points, spin-polarised): from 55 s (bands at 20 k-points) to 2.1 min (bands at 150 k-points) on 16 vCPUs (AMD EPYC), summing to 4.1 min.", "r²SCAN+rVV10 single point with density of states (32 atoms, 30 k-points, 240-point k-mesh for the density of states, spin-polarised): 51 s on 16 vCPUs (AMD EPYC).", "r²SCAN+rVV10+SOC single point with density of states (32 atoms, 30 k-points, 240-point k-mesh for the density of states): 2.7 min on 16 vCPUs (AMD EPYC).", "r²SCAN+rVV10+SOC single point with band energies (32 atoms, 30 k-points, bands at 14 k-points): 86 s on 16 vCPUs (AMD EPYC).", "Together these used 5.3 vCPU-hours."]}}